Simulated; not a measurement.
{"formula": "Ag2GaAlS4", "space_group": "I-4", "property": "elastic stiffness", "method": {"name": "r²SCAN, from the stresses under strains of about 1% with the atoms relaxed, at 0 K", "program": "dft", "known_error": "In our tests of r²SCAN on semiconductors and insulators without moments, the bulk modulus was typically 6% from the measured one (167 crystals), and the shear modulus 4%, mostly too high (57)."}, "notes": ["The constants are the independent ones, in Voigt's notation, with x along a and y in the plane of a and b.", "The first three moduli are a polycrystal's, as Hill's means of Reuss's and Voigt's bounds, and they give the sound speeds and the Debye temperature. The hydrostatic bulk modulus is a single crystal's, in the limit of zero pressure. The minimum conductivity is Cahill's estimate of what vibrations alone would carry in the same solid fully disordered, at high temperature, and isn't the crystal's.", "An elastically stable crystal can still have unstable vibrations.", "The remaining notes are on the crystal's structure and ground state.", "r²SCAN puts Cu's and Ag's filled d levels too high, so such a compound's gap is typically 0.6 to 1.1 eV too narrow, and can close."], "values": {"bulk_modulus_GPa": 69.2, "shear_modulus_GPa": 20.3, "young_modulus_GPa": 55.4, "poisson_ratio": 0.37, "elastically_stable": true, "elastic_constants_GPa": {"C11": 91.2, "C12": 60.7, "C13": 60.2, "C33": 80.2, "C44": 24.0, "C66": 32.6, "C16": 0.4}, "density_g_per_cm3": 4.28, "hydrostatic_bulk_modulus_GPa": 69.0, "bulk_modulus_bounds_GPa": [69.0, 69.4], "shear_modulus_bounds_GPa": [19.0, 21.6], "universal_anisotropy_index": 0.69, "bulk_over_shear_modulus": 3.42, "young_moduli_along_x_y_z_GPa": [40.8, 40.8, 32.5], "linear_compressibilities_along_x_y_z_per_TPa": [4.05, 4.05, 6.38], "longitudinal_sound_speed_km_per_s": 4.74, "transverse_sound_speed_km_per_s": 2.18, "mean_sound_speed_km_per_s": 2.45, "debye_temperature_K": 263, "minimum_lattice_thermal_conductivity_W_per_m_K": 0.66}, "structure": {"cell": {"a": 5.746, "c": 10.355}, "sites": [["Ag", "2a", 0, 0, 0], ["Ag", "2c", 0, 0.5, 0.25], ["Ga", "2b", 0, 0, 0.5], ["Al", "2d", 0, 0.5, 0.75], ["S", "8g", 0.2077, 0.2514, 0.6262]], "relaxed_in": "r²SCAN", "starting_structure": "a calculated one from the Open Quantum Materials Database"}, "ground_state": {"method": "r²SCAN", "program": "dft", "energy_above_hull_meV_per_atom": 1, "magnetic_order": "none"}, "run_times": {"this_property": ["r²SCAN relaxation in a fixed cell for the elastic constants, 4 runs (8 atoms, 5×5×5 k-mesh): from 14 s (5 steps) to 60 s (7 steps) on 16 vCPUs, summing to 1.9 min.", "r²SCAN relaxation in a fixed cell for the elastic constants (8 atoms, 5×5×5 k-mesh, 2 steps): 11 s on 4 vCPUs (AMD EPYC).", "Together these used 32 vCPU-minutes."]}}